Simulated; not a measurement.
{"material": "amorphous Zn₅₂In₂₆Sn₁₅Si₇ oxide", "family": "amorphous oxide semiconductors", "design": {"base": "Zn", "second": "Si", "second_percent": 7, "third": "In", "third_percent": 26, "fourth": "Sn", "fourth_percent": 15}, "nominal_atomic_percent": {"In": 11.06, "O": 57.45, "Si": 2.98, "Sn": 6.38, "Zn": 22.13}, "method": "One cell of this glass, which learned potentials quenched from the melt and DFT then relaxed. One cell's values scatter about the glass's. Springs kept the hot anions from pairing. So fast a quench leaves more disorder than a real glass has, and the composition may really crystallise or unmix. VASP then calculated the cells in r²SCAN+rVV10 at one k-point, without spin. A cell counts as relaxed if no force is over 0.15 eV/Å. A learned potential proposes how the ions follow a strain or a field, and directions in which it slides are pinned. That can leave one cell's modulus a fifth too high. The moduli are Voigt's averages, an upper bound. Neighbours are counted within 1.32 times the cation's usual distance to its three nearest anions, and their means are over the cations. The mean bond length averages each kind of bond's median. The formation energy is from the elements' crystals and molecules, whose runs had their own cutoff and k-meshes, with no correction. The electrons' responses are plain r²SCAN's. The spectrum is of independent electrons on a finer mesh, with the empty bands raised by HSE06's shift. Tauc's line is fitted where α is 30,000 to 200,000 per cm, and no gap is given where it ends well below the cells' lowest transitions. The index is at 633 nm, from ε∞ in a finite field, with that spectrum's dispersion.", "check_against_measurements": {"summary": "Against measurements on dense films and bulk glasses of oxides and oxynitrides, this method's mean error, and its root-mean-square error in a change, were: density 1% low and 5% (45 cases); Young's modulus 18% low and 21% (29 cases); index 1% high and 3% (34 cases); dielectric constant κ 3% low and 37% (76 cases); Tauc gap 13% low and 23% (31 cases, and 1 with no value). Over amorphous materials of all sorts, they were 1% high and 2% for 50 bond lengths, and 1% high and 13% for 53 coordination numbers. No formation energy or thermal conductivity was compared.", "properties": {"density": {"bar": "met", "least_change_taken_as_resolved": "12%"}, "Young's modulus": {"bar": "missed, with an error in a change of 21% (23% among films), against a bar of 11% and 64% for predicting no change", "least_change_taken_as_resolved": "26%"}, "refractive index": {"bar": "missed, with an error in a change of 4.1% among films, against a bar of 3.5% and 19% for predicting no change", "least_change_taken_as_resolved": "7%"}, "dielectric constant κ": {"bar": "missed, with an error in a change of 37% (45% among films), against a bar of 15% and 90% for predicting no change", "least_change_taken_as_resolved": "57%"}, "mean bond length": {"bar": "missed, with an error in a change of 2.7% among films, against a bar of 2% and 22% for predicting no change", "least_change_taken_as_resolved": "4%"}, "mean coordination number": {"bar": "missed, with an error in a change of 13% (15% among films), against a bar of 10% and 69% for predicting no change", "least_change_taken_as_resolved": "17%"}}}, "atoms_in_the_cell": {"In": 10, "O": 57, "Si": 3, "Sn": 7, "Zn": 22}, "density_g_per_cm3": 5.879, "youngs_modulus_gpa": 89.344, "mean_coordination": 4.833, "mean_bond_length_angstrom": 2.032, "formation_energy_ev_per_atom": -1.783, "bulk_modulus_gpa": 80.692, "shear_modulus_gpa": 33.959, "failures": [], "structure_from_the_learned_potential": {"cubic_cell_side_angstrom": 10.791, "positions_angstrom": {"In": [[6.725, 3.849, 8.079], [5.014, 0.919, 1.511], [3.187, 8.942, 7.635], [1.698, 9.958, 10.57], [2.989, 3.297, 10.723], [6.918, 0.328, 7.073], [4.026, 0.324, 5.223], [3.444, 8.857, 2.351], [1.837, 1.05, 2.486], [10.054, 9.685, 7.612]], "O": [[0.58, 0.169, 9.168], [4.753, 4.526, 8.171], [1.605, 4.364, 3.575], [5.848, 1.995, 7.604], [0.389, 1.986, 3.711], [1.165, 9.629, 6.857], [8.832, 3.793, 3.979], [0.581, 8.129, 10.761], [10.364, 5.924, 8.447], [10.58, 4.567, 5.79], [6.846, 5.294, 2.233], [3.007, 10.562, 1.279], [6.262, 10.363, 9.082], [4.943, 7.605, 2.956], [8.674, 8.698, 6.364], [1.242, 2.287, 0.797], [5.787, 3.716, 4.607], [0.718, 7.09, 5.527], [7.324, 4.191, 10.143], [3.543, 0.243, 7.194], [1.75, 7.88, 3.129], [5.927, 9.898, 5.707], [8.331, 3.563, 6.652], [2.199, 4.469, 6.561], [4.936, 7.985, 8.324], [4.416, 4.658, 0.838], [10.13, 3.121, 9.202], [8.339, 5.953, 5.281], [6.298, 7.356, 0.196], [3.39, 8.599, 5.566], [2.212, 7.126, 8.237], [4.969, 2.199, 10.635], [7.971, 1.007, 5.102], [8.632, 0.189, 2.759], [9.126, 8.881, 9.327], [0.257, 10.44, 1.618], [3.501, 9.977, 9.523], [7.146, 5.974, 8.132], [0.432, 1.78, 6.469], [9.083, 8.935, 1.094], [10.463, 9.537, 4.272], [1.598, 5.0, 10.508], [8.801, 0.588, 7.928], [7.501, 8.47, 3.614], [9.068, 0.717, 0.2], [2.487, 10.425, 3.94], [2.848, 2.313, 8.821], [9.865, 4.251, 1.186], [5.727, 9.777, 1.042], [9.96, 6.775, 3.072], [5.299, 0.222, 3.499], [3.537, 2.298, 2.322], [3.196, 2.369, 5.339], [5.847, 6.618, 5.778], [6.652, 2.24, 2.088], [3.558, 7.76, 0.405], [9.221, 6.555, 10.75]], "Si": [[9.743, 8.078, 10.574], [8.985, 4.478, 5.452], [9.421, 10.553, 1.435]], "Sn": [[1.272, 3.173, 5.238], [1.01, 5.937, 7.131], [6.198, 3.735, 0.898], [5.155, 8.871, 10.094], [10.396, 4.845, 10.138], [7.1, 10.337, 4.047], [1.476, 8.925, 4.972]], "Zn": [[5.114, 6.255, 7.585], [8.018, 10.655, 9.683], [7.416, 6.178, 9.977], [4.539, 1.124, 8.891], [6.74, 8.213, 1.892], [10.691, 1.678, 10.285], [4.2, 3.21, 3.811], [3.646, 3.308, 7.256], [10.78, 8.461, 2.449], [7.618, 7.167, 6.773], [0.449, 3.52, 2.23], [9.904, 0.68, 4.407], [4.808, 6.417, 1.344], [9.181, 7.818, 4.633], [7.252, 2.644, 3.918], [0.888, 6.101, 3.78], [8.798, 5.314, 2.423], [9.666, 2.361, 7.496], [6.416, 5.501, 4.286], [1.756, 1.005, 7.745], [2.247, 6.767, 10.145], [5.115, 8.073, 4.908]]}}, "structure_relaxed_by_dft": {"cubic_cell_side_angstrom": 10.763, "positions_angstrom": {"In": [[6.696, 3.822, 8.044], [5.006, 0.911, 1.507], [3.174, 8.914, 7.618], [1.695, 9.93, 10.547], [2.984, 3.288, 10.68], [6.903, 0.286, 7.06], [4.035, 0.372, 5.205], [3.467, 8.82, 2.35], [1.832, 1.038, 2.49], [10.014, 9.676, 7.593]], "O": [[0.573, 0.155, 9.144], [4.727, 4.502, 8.181], [1.629, 4.349, 3.56], [5.826, 1.972, 7.551], [0.384, 1.99, 3.699], [1.154, 9.604, 6.848], [8.805, 3.794, 3.951], [0.564, 8.11, 0.007], [10.321, 5.928, 8.429], [10.55, 4.548, 5.78], [6.815, 5.3, 2.201], [3.005, 10.524, 1.288], [6.246, 10.336, 9.068], [4.961, 7.57, 2.962], [8.596, 8.738, 6.349], [1.255, 2.268, 0.794], [5.761, 3.734, 4.58], [0.663, 7.082, 5.513], [7.333, 4.15, 10.099], [3.531, 0.227, 7.162], [1.762, 7.865, 3.124], [5.883, 9.854, 5.693], [8.289, 3.561, 6.613], [2.2, 4.478, 6.541], [4.937, 7.968, 8.294], [4.406, 4.637, 0.816], [10.121, 3.121, 9.157], [8.331, 5.967, 5.256], [6.303, 7.341, 0.187], [3.342, 8.487, 5.57], [2.192, 7.114, 8.233], [4.969, 2.182, 10.595], [7.94, 1.003, 5.109], [8.599, 0.189, 2.772], [9.093, 8.861, 9.297], [0.254, 10.405, 1.627], [3.497, 9.95, 9.504], [7.135, 5.94, 8.088], [0.416, 1.761, 6.43], [9.026, 8.925, 1.087], [10.428, 9.516, 4.27], [1.585, 4.976, 10.481], [8.772, 0.607, 7.921], [7.508, 8.424, 3.611], [9.053, 0.745, 0.218], [2.492, 10.406, 3.959], [2.829, 2.297, 8.795], [9.823, 4.223, 1.179], [5.721, 9.74, 1.056], [9.956, 6.757, 3.038], [5.298, 0.221, 3.492], [3.53, 2.285, 2.317], [3.197, 2.382, 5.336], [5.828, 6.594, 5.768], [6.642, 2.231, 2.083], [3.565, 7.732, 0.414], [9.186, 6.535, 10.734]], "Si": [[9.698, 8.059, 10.549], [8.956, 4.481, 5.425], [9.387, 10.536, 1.448]], "Sn": [[1.271, 3.171, 5.223], [0.997, 5.933, 7.113], [6.191, 3.712, 0.877], [5.151, 8.841, 10.072], [10.351, 4.834, 10.112], [7.091, 10.284, 4.053], [1.467, 8.906, 4.962]], "Zn": [[5.086, 6.227, 7.568], [7.992, 10.676, 9.677], [7.394, 6.157, 9.927], [4.524, 1.101, 8.86], [6.778, 8.174, 1.879], [10.68, 1.681, 10.249], [4.169, 3.25, 3.781], [3.642, 3.288, 7.228], [0.014, 8.423, 2.399], [7.571, 7.173, 6.745], [0.445, 3.505, 2.222], [9.887, 0.69, 4.445], [4.837, 6.378, 1.358], [9.187, 7.796, 4.632], [7.228, 2.631, 3.917], [0.914, 6.089, 3.759], [8.776, 5.319, 2.405], [9.627, 2.37, 7.46], [6.395, 5.516, 4.25], [1.741, 0.99, 7.715], [2.252, 6.736, 10.143], [5.081, 8.053, 4.911]]}}, "run_times": ["melt and quench on the learned potential PET-MAD-S 1.6 (with VASP's single points, to correct its pressure), 6 runs (99 to 103 atoms): 2,673 to 5,837 s each on 16 vCPUs (AMD EPYC).", "r²SCAN+rVV10 relaxation in VASP, 6 runs (99 to 103 atoms): 877 to 1,951 s each on 16 vCPUs (AMD EPYC, Intel Xeon).", "r²SCAN response to a field in VASP, 4 runs (99 to 103 atoms): 1,721 to 3,387 s each on 16 vCPUs (AMD EPYC, Intel Xeon).", "r²SCAN+rVV10 force constants in VASP, 4 runs (99 to 103 atoms): 1,444 to 2,214 s each on 16 vCPUs (AMD EPYC, Intel Xeon).", "r²SCAN+rVV10 elastic constants in VASP, 6 runs (99 to 103 atoms): 2,296 to 3,960 s each on 16 vCPUs (AMD EPYC, Intel Xeon).", "HSE06 levels in VASP, 4 runs (99 to 103 atoms): 327 to 467 s each on 16 vCPUs (AMD EPYC).", "r²SCAN optical spectrum in VASP, 4 runs (99 to 103 atoms): 1,510 to 3,052 s each on 16 vCPUs (AMD EPYC, Intel Xeon)."]}